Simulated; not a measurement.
{"formula": "Mo8P5", "space_group": "Pm", "property": "surface energy and work function", "of": {"face": "(1 0 -1)", "terminations": ["half a plane of P, with Mo at 0.14 Å beneath it as cut", "half a plane of P, with Mo at 0.89 Å beneath it as cut"]}, "method": {"name": "r²SCAN on a slab", "program": "dft", "known_error": "In our r²SCAN tests, work functions were 0.2 eV too low on average and up to 0.7 (37 faces of 16 crystals), and five elements' mean surface energies within 21% of measurement; compounds' are untested."}, "notes": ["The surface stress is rough: in our test on one face of a metal, it went from 0.8 to 1.9 N/m with the mesh and the thickness.", "The cut leaves half of one plane on each side, and a face that ends in a whole plane can have very different values.", "The cut breaks 23.0 Mo–Mo (3.08 to 3.17 Å) and 23.0 Mo–P (2.39 to 2.62 Å) bonds per nm², for the two new faces together.", "The slab's two sides differ, so its energy and stress are their means, and any pair of numbers is in the order of the terminations.", "The slab is bare and stoichiometric. A learned potential (PET-OMat) chose its cut and starting positions, from which r²SCAN relaxed it, with its middle held. A reconstruction may have been missed, and no other thickness was tried."], "structure": {"cell": {"a": 6.537, "b": 3.204, "c": 9.412, "beta": 109.51}, "sites": [["Mo", "1a", 0, 0, 0], ["Mo", "1a", 0.008, 0, 0.3215], ["Mo", "1a", 0.2142, 0, 0.7545], ["Mo", "1a", 0.4451, 0, 0.5316], ["Mo", "1a", 0.568, 0, 0.0589], ["Mo", "1b", 0.3394, 0.5, 0.2499], ["Mo", "1b", 0.6071, 0.5, 0.8029], ["Mo", "1b", 0.8177, 0.5, 0.5324], ["P", "1a", 0.6337, 0, 0.3262], ["P", "1a", 0.8337, 0, 0.733], ["P", "1b", 0.187, 0.5, 0.5397], ["P", "1b", 0.2727, 0.5, 0.9595], ["P", "1b", 0.8628, 0.5, 0.127]], "relaxed_in": "r²SCAN", "starting_structure": "a measured one from the Crystallography Open Database", "slab": {"atoms": 26, "thickness_A": 12.2, "surface_cell": {"a": 3.2, "b": 9.5, "gamma": 90.0}}}, "values": {"mean_surface_energy_J_per_m2": 2.03, "work_function_eV": [4.44, 4.9], "mean_tensile_surface_stress_averaged_over_directions_N_per_m": 2.9, "outer_atoms_move_out_from_slab_middle_A": [{"P": -0.02}, {"P": 0.19}]}, "ground_state": {"method": "r²SCAN", "program": "dft", "energy_above_hull_meV_per_atom": 31, "magnetic_order": "none"}, "run_times": {"this_property": ["The learned potential PET-OMat, first guess at the structure, which DFT may not use (13 atoms): 11 s on 4 vCPUs (AMD EPYC).", "The learned potential PET-OMat, screening and relaxations of candidate slabs, 3 runs (at most 112 atoms): from 51 s (1 face) to 3.5 min (12 faces) on 16 vCPUs (Intel Xeon), summing to 5.2 min.", "r²SCAN relaxation in a fixed cell, 5 runs (cell with vacuum): from 48 s (26 atoms, 48 k-points, 8 steps) to 2.1 min (52 atoms, 24 k-points, 10 steps) on 16 vCPUs (AMD EPYC), summing to 7.0 min.", "r²SCAN single point, 9 runs: from 28 s (13 atoms, 1,122 k-points) to 1.7 min (26 atoms, 153 k-points, cell with vacuum) on 16 vCPUs, summing to 8.0 min.", "Together these used 5.4 vCPU-hours.", "These runs were for 5 cuts of its faces together."]}}